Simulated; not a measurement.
{"formula": "Cs3Zr2I9", "space_group": "P6_3/mmc", "property": "band gap", "method": {"name": "HSE06, without phonons or spin–orbit coupling, but for the values that name the coupling", "program": "dft", "known_error": "In our tests on 150 semiconductors to which it gave 1 to 4 eV, HSE06 missed the measured gap by 0.3 eV on average, and was up to about 1 eV too narrow in ionic ones."}, "notes": ["HSE06's band edges were sought on its k-mesh, at points where the ground state's bands lie at or near their edges, and where its own levels pointed to a narrower gap. So a place that symmetry doesn't fix is usually taken from those bands, and is only rough.", "The change that spin–orbit coupling makes to the gap is from HSE06 made self-consistent with it.", "Coordinates of k are in the reciprocal axes of the conventional cell."], "values": {"band_gap_eV": 1.16, "gap_type": "indirect", "valence_top_at": "near k = (0.33, 0.29, 0)", "conduction_bottom_at": "Γ", "least_direct_gap_eV": 1.35, "least_direct_gap_at": "near k = (0.33, 0, 0)", "band_gap_with_spin_orbit_eV": 1.12, "least_direct_gap_with_spin_orbit_eV": 1.33}, "structure": {"cell": {"a": 8.29, "c": 19.889}, "sites": [["Cs", "2b", 0, 0, 0.25], ["Cs", "4f", "1/3", "2/3", 0.0703], ["Zr", "4f", "1/3", "2/3", 0.6706], ["I", "6h", 0.4937, 0.9874, 0.25], ["I", "12k", 0.1677, 0.3354, 0.5884]], "relaxed_in": "r²SCAN+rVV10", "starting_structure": "a measured one from the Crystallography Open Database"}, "ground_state": {"method": "r²SCAN+rVV10", "program": "dft", "energy_above_hull_meV_per_atom": 0, "band_gap_eV": 0.57, "band_gap_with_spin_orbit_eV": 0.53, "magnetic_order": "none"}, "run_times": {"this_property": ["HSE06 single point with band energies, 2 runs (28 atoms): 36 s (4 k-points, bands at 3 k-points) and 54 s (9 k-points, bands at 5 k-points) on 32 vCPUs (AMD EPYC).", "HSE06+SOC single point with band energies (28 atoms, 4 k-points, bands at 3 k-points): 5.2 min on 32 vCPUs (AMD EPYC).", "Together these used 3.6 vCPU-hours."]}}